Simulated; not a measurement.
{"formula": "C7H6O2", "space_group": "P2_1/c", "property": "orbital make-up of the electronic states", "method": {"name": "r²SCAN+rVV10, with Löwdin's projections of the states", "program": "our DFT code", "known_error": "In our tests on 61 crystals, our DFT code and VASP agreed within 0.05 eV on a centre and 1 point on a share nine times in ten, but another choice of orbitals often changes a share by 10 to 60% of itself, and typically moves a centre by 0.1 eV, or by 0.3 for an early metal's d and 0.7 for a metal's p."}, "notes": ["Our DFT code projects the states on free atoms' orbitals, made orthogonal by Löwdin's method, and our own script averages over energy, so counts and shares are approximate.", "A shell's centre is the mean energy of the middle 80% of its filled states, over all its element's atoms, and its marks are the means around their 10% and 90% points. Its count includes its share of the bonds, so a formally empty shell has one too.", "Energies are from the valence-band top, and states are counted down to −12 eV. A shell may have gaps between its marks, so its centre is a mean and needn't be a level. Weight in a distant band can pull a mark far out, and the centre too.", "The shares of the highest filled and the lowest empty state are means over any states that are degenerate with them. Those within 0.3 eV can differ, since a flatter band nearby can outweigh that state.", "The rest of the states lies in shells that aren't named, such as most elements' outer s, or in no orbital, as between the atoms.", "The remaining notes are on the crystal's structure and ground state.", "In a crystal of molecules, the gap in r²SCAN+rVV10 was typically 35 to 45% narrower than by G₀W₀ in our tests."], "caution": "Some of these results are doubtful; see the notes after them.", "values": {"filled_shells": {"C 2p": {"electrons_per_atom": 2.7, "centre_eV": -4.77, "lower_mark_eV": -9.5, "upper_mark_eV": -0.6}, "H 1s": {"electrons_per_atom": 0.7, "centre_eV": -5.9, "lower_mark_eV": -10.1, "upper_mark_eV": -2.5}, "O 2p": {"electrons_per_atom": 4.6, "centre_eV": -4.16, "lower_mark_eV": -8.4, "upper_mark_eV": -0.5}}, "shares_within_0.3_eV_of_the_valence_band_top_percent": {"C 2p": 73, "O 2p": 25, "the rest": 1}, "shares_within_0.3_eV_of_the_conduction_band_bottom_percent": {"C 2p": 75, "O 2p": 22, "the rest": 3}, "shares_of_the_highest_filled_state_percent": {"C 2p": 67, "O 2p": 32, "the rest": 1}, "shares_of_the_lowest_empty_state_percent": {"C 2p": 75, "O 2p": 21, "the rest": 4}}, "structure": {"cell": {"a": 6.246, "b": 13.681, "c": 6.619, "beta": 103.24}, "sites": [["C", "4e", 0.0017, 0.2234, 0.1074], ["C", "4e", 0.0504, 0.125, 0.1207], ["C", "4e", 0.118, 0.1044, 0.6341], ["C", "4e", 0.1705, 0.2069, 0.6457], ["C", "4e", 0.2711, 0.0956, 0.1734], ["C", "4e", 0.3927, 0.2377, 0.6974], ["C", "4e", 0.4417, 0.1626, 0.2116], ["H", "4e", 0.0583, 0.5852, 0.9049], ["H", "4e", 0.0799, 0.571, 0.4061], ["H", "4e", 0.1673, 0.7487, 0.4321], ["H", "4e", 0.3106, 0.0184, 0.1851], ["H", "4e", 0.3886, 0.6385, 0.2469], ["H", "4e", 0.481, 0.1071, 0.7128], ["O", "4e", 0.2583, 0.0387, 0.6645], ["O", "4e", 0.4442, 0.672, 0.767]], "relaxed_in": "r²SCAN+rVV10", "starting_structure": "a measured one from the Crystallography Open Database"}, "ground_state": {"method": "r²SCAN+rVV10", "program": "our DFT code", "energy_above_hull_meV_per_atom": 215, "magnetic_order": "none"}, "notes_on_the_results": {"notes": ["What a shell has below the lowest energy that is counted, as in the 2s bands of N, O and F, is left out, so its count can be short. That limit may run through a band here, so the marks and centres of H 1s may depend on it.", "The remaining notes are on the crystal's structure and ground state.", "Its volume ends 8% smaller than in the measured structure from which it began. The calculation leaves out thermal and zero-point expansion."]}, "run_times": {"this_property": ["Our DFT code, r²SCAN+rVV10 single point with density of states (60 atoms, 48 k-points, 324-point k-mesh for the density of states): 96 s on 16 vCPUs (Intel Xeon)."]}}